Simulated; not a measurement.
{"material": "amorphous SiO₂/largely crystalline HfO₂ with an oxide layer of 50% In and 50% Nb, at 10.9×10¹⁴ cations/cm²", "family": "thinner and thicker dipole layers between amorphous silica and largely crystalline hafnia", "design": {"dopant": "Nb", "codopant": "In", "share": 50, "cations": 12}, "added_cations_1e14_per_cm2": {"In": 5.44, "Nb": 5.44}, "method": "Learned potentials made this structure. NEP89 quenched the two films, and PET-MAD relaxed them, and then, with every mass set to 25 u, melted the middle of the stack at 5000 K, held it at 3200 K for 4.5 ps, cooled it to 1400 K in 9 ps and then to 100 K, and relaxed it. r²SCAN at 500 eV (PAW, Γ point, dipole correction) then relaxed it for up to 12 steps, towards 0.12 eV/Å. Atoms tagged 0 stayed where the potentials put them, and those tagged 2 moved as one body. The undoped stacks' and crystalline oxides' values were calculated beforehand in the DFT code, with the same PAW files. A threshold shift is the vacuum step of a blank, which is the same stack with a layer of HfO₂, less this stack's. The blank's layer has as many cations as this one. What HSE06 adds to the blank is taken from a blank with eight. No cell was tested for whether bonds still join the silica to the hafnia.", "check_against_measurements": "At this dose the method failed its check. With La, Al and Y, mean shifts from the blank were 0.37 V off, where predicting no shift gives 0.29, though the three came out in the measured order. From the stack with no layer, which wasn't the check's zero, they were 0.20 V off. The measured values were interpolated or scaled from other doses, and the other elements and quantities are unchecked at this one. No measured shift was compared for In. No measured shift was compared for Nb.", "limits": "There is no silicon channel, gate metal or fixed charge, and the layer was put at the interface by hand. The potentials have no explicit long-range electrostatics. PET-MAD's energies favour large dipoles more than r²SCAN's do, so it probably exaggerates differences between layers. The slab's free faces can set its gap. The melt's height is fixed by an assumed volume for each oxide, which the added thickness mostly repeats.", "note": "This is one small glass. Its step scatters from glass to glass by 0.6 to 1.2 V, depending on the layer, so only the mean of many is a prediction. A state's shares are as the DFT code divides it among the atoms, and another division would give other shares.", "zero_of_the_shifts": "The blank only adds HfO₂ to HfO₂, which should shift nothing, yet its vacuum step lies 0.41 ± 0.05 V from that of the stack with no layer, for an unknown cause. So the zero of these shifts is unsure by about that much, and those from the blank were mostly more negative than the measured ones. This layer's mean shift is negative from the blank and positive from the stack with no layer, so the calculation doesn't show which way it moves a threshold.", "threshold_shift_of_all_cells_V": {"mean": -0.185, "standard_error": 0.071, "cells": 127, "mean_from_the_stack_with_no_layer": 0.226}, "r2SCAN": {"vacuum_step_hafnia_less_silica_eV": -0.614, "slab_gap_eV": 2.656, "highest_filled_state_shares": {"Si": 0.0, "O": 0.95, "Hf": 0.05, "In": 0.0, "Nb": 0.0}, "lowest_empty_state_shares": {"Si": 0.03, "O": 0.52, "Hf": 0.01, "In": 0.36, "Nb": 0.08}, "threshold_shift_V": -1.315, "largest_force_left_eV_per_angstrom": 0.087, "dopants": {"In": {"effective_coordination_number": 4.7, "oxygen_bond_angstrom": 2.132, "share_of_its_oxygens_on_Si": 0.27, "share_of_its_oxygens_on_Hf": 0.5}, "Nb": {"effective_coordination_number": 4.27, "oxygen_bond_angstrom": 1.905, "share_of_its_oxygens_on_Si": 0.0, "share_of_its_oxygens_on_Hf": 0.46}}, "Si_O_Si_bridges": 45, "oxygens_on_one_Si": 6, "O_O_bonds": 0}, "structure_from_the_learned_potentials": {"cell_angstrom": [10.5, 10.5, 31.0], "elements": "Si Si O O Si O O Si O Si Si Si O O O O Si Si O O O O Si O O O O O Si O Si O O O O O Si O Si O Si O O O O O O O O O Si O Si Si Si Si O Si O O O O O Si Si O O O O O O Si O Hf O Hf O O O O O O O O O Hf O Hf Hf O O O O O O Hf Hf O Hf Hf O O O O O O Hf Hf O Hf Hf Hf O O Hf O Hf O O Hf O Hf O O Hf Hf O Hf O O O O O O Hf O O O O Hf O Hf O O O O O O In O In O Nb Nb O O O O O O Nb Nb O In O O O O In O In O O In O O O Nb Nb O", "tags": "011000010001101000101101010110100101011010111000000101110001111011010101222121111121211212211212111121122221112122212222222212112221112211221111111111111111111111111111111111111111", "positions_angstrom": [[4.136, 7.156, 6.384], [7.726, 10.163, 12.39], [7.788, 2.786, 11.142], [8.192, 3.64, 8.702], [0.783, 10.255, 6.036], [3.46, 0.611, 9.068], [5.888, 6.121, 8.602], [4.253, 7.002, 12.196], [10.328, 5.417, 7.981], [1.398, 2.364, 6.529], [1.23, 7.497, 5.955], [5.523, 9.19, 13.951], [8.654, 9.627, 11.17], [1.045, 3.868, 6.105], [3.199, 3.649, 10.926], [9.166, 0.664, 8.901], [3.33, 0.616, 7.46], [4.938, 7.411, 8.999], [4.439, 8.106, 13.378], [4.761, 0.127, 6.921], [8.258, 4.2, 17.085], [6.226, 9.303, 15.456], [5.347, 4.935, 7.58], [4.847, 5.661, 12.859], [4.253, 4.158, 8.489], [8.541, 7.183, 11.866], [7.31, 9.97, 7.137], [1.37, 6.55, 9.915], [9.391, 8.211, 10.985], [4.71, 5.647, 6.265], [8.834, 3.545, 10.177], [0.608, 2.029, 7.91], [0.932, 1.259, 5.4], [1.02, 0.435, 10.026], [3.703, 7.352, 7.942], [5.694, 4.669, 10.702], [5.804, 9.42, 7.205], [5.342, 2.249, 10.119], [8.879, 5.652, 12.272], [8.168, 1.87, 6.755], [0.026, 1.435, 9.285], [9.794, 10.191, 6.632], [8.549, 0.298, 13.609], [6.572, 0.625, 11.772], [2.577, 6.913, 12.189], [0.265, 6.257, 5.511], [1.03, 7.616, 7.584], [5.348, 8.243, 6.137], [2.071, 10.156, 7.054], [5.714, 8.797, 8.709], [7.937, 3.423, 7.129], [10.205, 2.687, 10.237], [8.584, 0.428, 7.379], [2.568, 0.062, 10.327], [4.538, 3.685, 10.026], [1.738, 7.702, 10.98], [6.418, 3.913, 6.952], [10.377, 4.962, 6.418], [2.784, 7.264, 5.527], [4.656, 7.287, 10.642], [2.604, 8.919, 10.376], [9.172, 4.972, 10.811], [7.451, 5.046, 12.809], [0.256, 6.779, 8.749], [6.346, 2.136, 11.385], [0.395, 8.297, 11.639], [2.973, 2.084, 6.831], [9.583, 7.69, 9.44], [0.846, 8.879, 5.185], [5.67, 5.591, 15.806], [8.918, 4.305, 6.174], [5.98, 4.645, 12.309], [3.517, 0.355, 25.751], [10.137, 7.352, 24.288], [6.003, 2.103, 23.988], [8.446, 5.51, 21.732], [6.0, 5.602, 23.995], [4.568, 7.338, 22.111], [4.649, 2.108, 20.257], [7.381, 7.162, 21.62], [10.066, 9.884, 16.572], [4.146, 9.085, 20.041], [0.752, 9.101, 23.996], [7.769, 4.818, 19.755], [0.749, 5.603, 24.001], [5.045, 0.421, 16.272], [0.158, 4.529, 18.361], [2.224, 2.104, 25.38], [5.751, 0.279, 20.259], [8.765, 3.852, 25.756], [8.726, 2.108, 23.792], [6.9, 9.15, 20.09], [9.745, 0.332, 22.235], [3.479, 2.11, 23.796], [7.041, 1.184, 16.458], [10.136, 3.853, 24.285], [3.187, 2.131, 21.648], [5.639, 3.033, 12.641], [0.674, 4.048, 20.492], [8.7, 1.971, 21.664], [6.002, 9.102, 23.992], [10.075, 2.258, 20.142], [9.44, 7.113, 17.709], [3.477, 9.101, 23.799], [3.515, 3.852, 25.754], [8.723, 5.602, 23.799], [2.223, 5.601, 25.384], [3.174, 9.266, 21.812], [7.318, 0.505, 21.62], [8.444, 9.143, 21.618], [2.222, 9.101, 25.383], [0.482, 7.555, 20.422], [8.765, 0.355, 25.746], [8.764, 7.352, 25.758], [7.472, 9.101, 25.38], [4.979, 0.018, 18.196], [10.14, 0.353, 24.279], [6.324, 3.851, 25.806], [3.474, 5.602, 23.798], [7.474, 2.104, 25.376], [3.514, 7.352, 25.753], [4.89, 0.353, 24.281], [6.326, 0.354, 25.806], [1.074, 3.851, 25.812], [3.397, 5.652, 21.636], [7.472, 5.601, 25.383], [3.89, 7.151, 17.801], [5.911, 3.725, 20.343], [1.077, 0.354, 25.806], [1.074, 7.355, 25.816], [6.324, 7.353, 25.808], [1.995, 5.652, 20.049], [4.699, 0.271, 22.094], [9.768, 9.046, 20.187], [4.886, 3.852, 24.28], [8.726, 9.099, 23.798], [7.327, 3.664, 21.829], [9.843, 7.365, 22.209], [0.752, 2.104, 23.992], [4.886, 7.35, 24.282], [10.144, 5.518, 13.225], [3.182, 9.082, 18.2], [4.628, 3.93, 22.1], [4.821, 5.492, 20.103], [1.969, 2.642, 19.611], [2.986, 0.599, 11.782], [9.906, 3.906, 22.13], [4.58, 0.015, 14.121], [5.854, 7.375, 20.186], [2.155, 0.435, 21.599], [8.276, 10.083, 15.484], [3.268, 9.86, 16.332], [8.953, 5.424, 18.342], [0.755, 1.633, 18.548], [0.981, 6.367, 16.104], [6.759, 8.975, 12.951], [9.324, 1.827, 17.801], [2.03, 7.63, 21.664], [2.439, 4.286, 14.243], [4.308, 2.26, 15.944], [10.332, 8.057, 16.168], [5.264, 5.593, 17.468], [1.47, 7.957, 18.567], [2.433, 10.104, 14.341], [2.118, 3.878, 21.894], [1.671, 0.083, 18.633], [5.899, 3.771, 18.157], [8.956, 7.944, 15.07], [1.981, 5.96, 17.927], [2.219, 1.679, 14.276], [1.372, 6.186, 14.058], [3.236, 4.529, 17.06], [1.392, 2.338, 16.855], [2.991, 2.539, 12.595], [1.277, 8.414, 14.602], [6.635, 6.591, 18.281], [7.148, 1.948, 19.53], [7.607, 2.491, 17.739], [2.72, 3.179, 15.819], [9.884, 5.833, 20.254]]}, "structure_after_r2SCAN": {"cell_angstrom": [10.5, 10.5, 31.0], "elements": "Si Si O O Si O O Si O Si Si Si O O O O Si Si O O O O Si O O O O O Si O Si O O O O O Si O Si O Si O O O O O O O O O Si O Si Si Si Si O Si O O O O O Si Si O O O O O O Si O Hf O Hf O O O O O O O O O Hf O Hf Hf O O O O O O Hf Hf O Hf Hf O O O O O O Hf Hf O Hf Hf Hf O O Hf O Hf O O Hf O Hf O O Hf Hf O Hf O O O O O O Hf O O O O Hf O Hf O O O O O O In O In O Nb Nb O O O O O O Nb Nb O In O O O O In O In O O In O O O Nb Nb O", "tags": "011000010001101000101101010110100101011010111000000101110001111011010101222121111121211212211212111121122221112122212222222212112221112211221111111111111111111111111111111111111111", "positions_angstrom": [[4.136, 7.156, 6.384], [7.672, 10.145, 12.276], [7.778, 2.718, 11.107], [8.192, 3.64, 8.702], [0.783, 10.255, 6.036], [3.46, 0.611, 9.068], [5.888, 6.121, 8.602], [4.251, 6.957, 12.172], [10.328, 5.417, 7.981], [1.398, 2.364, 6.529], [1.23, 7.497, 5.955], [5.529, 9.163, 13.855], [8.65, 9.605, 11.102], [1.045, 3.868, 6.105], [3.161, 3.667, 10.85], [9.166, 0.664, 8.901], [3.33, 0.616, 7.46], [4.938, 7.411, 8.999], [4.448, 8.048, 13.35], [4.761, 0.127, 6.921], [8.236, 4.291, 16.812], [6.218, 9.329, 15.349], [5.347, 4.935, 7.58], [4.795, 5.59, 12.809], [4.253, 4.158, 8.489], [8.521, 7.158, 11.827], [7.31, 9.97, 7.137], [1.376, 6.533, 9.896], [9.378, 8.187, 10.961], [4.71, 5.647, 6.265], [8.822, 3.512, 10.178], [0.608, 2.029, 7.91], [0.932, 1.259, 5.4], [1.004, 0.389, 9.978], [3.703, 7.352, 7.942], [5.697, 4.645, 10.683], [5.804, 9.42, 7.205], [5.315, 2.247, 10.073], [8.838, 5.633, 12.259], [8.168, 1.87, 6.755], [0.025, 1.427, 9.279], [9.794, 10.191, 6.632], [8.436, 0.375, 13.471], [6.506, 0.552, 11.604], [2.576, 6.893, 12.14], [0.265, 6.257, 5.511], [1.03, 7.616, 7.584], [5.348, 8.243, 6.137], [2.071, 10.156, 7.054], [5.714, 8.797, 8.709], [7.937, 3.423, 7.129], [10.21, 2.673, 10.242], [8.584, 0.428, 7.379], [2.55, 0.047, 10.305], [4.53, 3.682, 10.011], [1.738, 7.694, 10.951], [6.418, 3.913, 6.952], [10.377, 4.962, 6.418], [2.784, 7.264, 5.527], [4.659, 7.274, 10.628], [2.614, 8.908, 10.361], [9.136, 4.94, 10.808], [7.418, 5.025, 12.802], [0.256, 6.779, 8.749], [6.319, 2.094, 11.334], [0.387, 8.269, 11.602], [2.973, 2.084, 6.831], [9.572, 7.673, 9.415], [0.846, 8.879, 5.185], [5.655, 5.699, 15.535], [8.918, 4.305, 6.174], [5.963, 4.597, 12.294], [3.437, 0.496, 25.469], [10.057, 7.494, 24.005], [5.923, 2.245, 23.705], [8.385, 5.651, 21.448], [5.92, 5.744, 23.712], [4.49, 7.466, 21.83], [4.595, 2.247, 19.979], [7.312, 7.292, 21.322], [10.088, 9.973, 16.365], [4.101, 9.188, 19.771], [0.672, 9.242, 23.713], [7.735, 4.936, 19.463], [0.669, 5.745, 23.718], [5.029, 0.494, 16.059], [0.138, 4.615, 18.098], [2.144, 2.245, 25.097], [5.695, 0.424, 20.008], [8.685, 3.993, 25.474], [8.646, 2.25, 23.51], [6.85, 9.299, 19.821], [9.667, 0.476, 21.941], [3.399, 2.251, 23.513], [7.001, 1.293, 16.21], [10.056, 3.994, 24.002], [3.12, 2.25, 21.372], [5.65, 2.986, 12.598], [0.623, 4.156, 20.244], [8.617, 2.114, 21.4], [5.922, 9.243, 23.71], [10.008, 2.387, 19.886], [9.394, 7.204, 17.451], [3.397, 9.242, 23.516], [3.435, 3.994, 25.472], [8.643, 5.743, 23.517], [2.143, 5.743, 25.102], [3.102, 9.397, 21.534], [7.235, 0.654, 21.372], [8.382, 9.296, 21.337], [2.142, 9.243, 25.1], [0.388, 7.7, 20.122], [8.685, 0.497, 25.464], [8.684, 7.494, 25.475], [7.392, 9.242, 25.098], [4.943, 0.145, 17.967], [10.06, 0.494, 23.997], [6.244, 3.993, 25.523], [3.394, 5.743, 23.515], [7.394, 2.245, 25.094], [3.434, 7.493, 25.47], [4.81, 0.495, 23.999], [6.246, 0.496, 25.523], [0.994, 3.992, 25.529], [3.351, 5.766, 21.36], [7.392, 5.743, 25.1], [3.834, 7.242, 17.523], [5.85, 3.86, 20.063], [0.997, 0.495, 25.523], [0.994, 7.496, 25.533], [6.244, 7.495, 25.526], [1.96, 5.739, 19.788], [4.618, 0.412, 21.812], [9.688, 9.197, 19.884], [4.806, 3.994, 23.998], [8.646, 9.24, 23.515], [7.25, 3.821, 21.554], [9.77, 7.514, 21.909], [0.672, 2.246, 23.71], [4.806, 7.492, 23.999], [10.099, 5.486, 13.207], [3.126, 9.163, 17.952], [4.561, 4.066, 21.811], [4.769, 5.619, 19.814], [1.913, 2.713, 19.397], [2.899, 0.606, 11.769], [9.829, 4.049, 21.848], [4.599, 0.004, 13.927], [5.786, 7.523, 19.901], [2.082, 0.563, 21.331], [8.256, 10.172, 15.363], [3.248, 9.942, 16.108], [8.941, 5.514, 18.068], [0.696, 1.686, 18.349], [0.936, 6.411, 15.908], [6.741, 8.932, 12.832], [9.279, 1.903, 17.558], [1.946, 7.792, 21.335], [2.389, 4.287, 14.038], [4.308, 2.335, 15.714], [10.344, 8.152, 15.938], [5.238, 5.714, 17.197], [1.402, 8.057, 18.26], [2.446, 10.149, 14.122], [2.048, 3.997, 21.651], [1.651, 0.156, 18.428], [5.865, 3.891, 17.88], [8.957, 8.066, 14.844], [1.96, 6.034, 17.698], [2.134, 1.704, 14.18], [1.366, 6.189, 13.918], [3.231, 4.613, 16.816], [1.382, 2.419, 16.701], [2.817, 2.612, 12.506], [1.302, 8.452, 14.431], [6.573, 6.745, 18.006], [7.106, 2.09, 19.276], [7.575, 2.604, 17.485], [2.706, 3.216, 15.65], [9.842, 5.955, 19.968]]}, "run_times": ["melt and quench of 2 cells with the learned potential PET-MAD, 64 runs (180 atoms): 2,372 to 5,645 s each on 4 vCPUs (AMD EPYC, Intel Xeon).", "r²SCAN relaxation, 128 runs (180 atoms): 135 to 1,018 s each on 16 vCPUs (AMD EPYC, Intel Xeon).", "HSE06 single point, 4 runs (180 atoms): 771 to 895 s each on 16 vCPUs (AMD EPYC)."]}